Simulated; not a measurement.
{"formula": "Y5Fe2In4", "space_group": "Pbam", "property": "magnetic ground state among collinear orders", "method": {"name": "r²SCAN", "program": "dft", "known_error": "On metals of V to Ni other than oxides and halides in our tests, it told rightly whether a magnet has a net moment or is an antiferromagnet in 82 of 96, made strong magnets' net moments 14% too large on average, and gave moments to 13 of 22 that have no magnetic order. Its competing phases and elements may have used any of our builds. Put on one zero, their energies agreed within 0.13 meV per atom in nine of ten, but about one magnetic run in fifty ended in another state."}, "notes": ["The moments are spins alone, and a site's is that within a sphere whose radius is about 0.4 of its atom's shortest bond.", "A label such as Y2 counts that element's sites, in the structure's order.", "r²SCAN puts the magnetic metals Cr, Fe and Co too low in energy beside many of their compounds, so one that has been made can seem unstable, most of all where that element is among its competing phases.", "Plain r²SCAN's moments in the antiferromagnetic metals that we tested were about right where the measured ones are large, but 1 to 2 μB too high where those are about 2 μB or less. Plain r²SCAN also gives moments, small or large, to many metals that have no magnetic order."], "caution": "Some of these results are doubtful; see the notes after them.", "values": {"magnetic_order": "antiferromagnetic", "kind_of_order_is_decided_in_this_method": false, "net_moment_μB_per_formula_unit": 0.0, "site_moments_μB": {"Y2": [0.11, -0.11], "Y3": [0.2, -0.2], "Fe": [2.74, -2.74]}, "list_of_orders": [{"order": "the ground state's order (spins opposed in none of the Fe–Fe pairs at 3.66 Å, none at 4.40 Å, all at 7.27 Å and none at 7.31 Å)", "energy_meV_per_magnetic_atom": -2.4}, {"order": "parallel spins", "energy_meV_per_magnetic_atom": 0}, {"order": "spins opposed in none of the Fe–Fe pairs at 3.66 Å, half at 4.40 Å, half at 7.27 Å and none at 7.31 Å", "energy_meV_per_magnetic_atom": 41}, {"order": "spins opposed in none of the Fe–Fe pairs at 3.66 Å, half at 4.40 Å, all at 7.27 Å and none at 7.31 Å", "energy_meV_per_magnetic_atom": 42}, {"order": "spins opposed in all of the Fe–Fe pairs at 3.66 Å, none at 4.40 Å, none at 7.27 Å and none at 7.31 Å", "energy_meV_per_magnetic_atom": 130}]}, "structure": {"cell": {"a": 8.031, "b": 18.139, "c": 3.655}, "sites": [["Y", "2a", 0, 0, 0], ["Y", "4g", 0.1169, 0.4161, 0], ["Y", "4g", 0.2352, 0.2157, 0], ["Fe", "4h", 0.0204, 0.2997, 0.5], ["In", "4h", 0.0871, 0.8469, 0.5], ["In", "4h", 0.2061, 0.5686, 0.5]], "relaxed_in": "r²SCAN", "starting_structure": "a guess, made by putting other elements into a known structure and scaling its cell"}, "ground_state": {"method": "r²SCAN", "program": "dft", "energy_above_hull_meV_per_atom": 128}, "notes_on_the_results": {"notes": ["By their coarse meshes of k-points, the list's energies can be several meV off.", "The magnetic order is undecided, since the lowest states are too close to rank with confidence. One of them has a net moment of 3.9 μB per formula unit, and the values are for another. Spins are parallel out to 5.72 Å, and opposed in all of the Fe–Fe pairs at 7.27 Å and in none at 7.31 Å. The spins form (010) layers 1.8 to 7.3 Å apart, two up and two down.", "This is the lowest state found from 15 collinear starts. The list's distances and energies, per Fe, are from rougher runs with fewer k-points, on the structure relaxed from parallel spins. With the full k-points, and relaxed only where that promised a gain, this state lies 1.7 meV per Fe below parallel spins. Relaxing this order promised next to no gain, so its structure is the one to which the parallel start relaxed. The list leaves out further states, from +44 up."]}}